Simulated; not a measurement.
{"formula": "Pd3V2S8", "space_group": "P-3m1", "property": "phonon spectrum", "method": {"name": "harmonic phonons by finite displacements in r²SCAN+rVV10", "program": "The DFT code for the forces and phonopy 4.13 for the interpolation, with our own scripts for the force constants and sums", "known_error": "In our tests of r²SCAN on insulators without moments, the highest optical frequency at Γ, without any longitudinal shift, was typically 1.3% from the measured one (91 crystals) and the entropy at 298 K 1.2% (62), with nine in ten within about 6 and 4%, but one soft polar mode was 30% too low."}, "notes": ["The force constants are from frozen waves at 4 distinct wavevectors, on a superlattice that is at least 12 Å across.", "The LO–TO splitting is from Born charges and ε∞ found by perturbation theory with r²SCAN.", "The optical frequencies at Γ are without the shift of the longitudinal modes.", "The sums over the modes are given whether or not the crystal survives to each temperature, and leave out anharmonicity and thermal expansion.", "An instability between the calculated wavevectors could be missed, as could a weak one to a uniform strain.", "The Debye temperature is that of a Debye spectrum with the same mean frequency, and can lie far from the usual one, which rests on the sound waves.", "The dispersion's lines are in the reciprocal axes of the conventional cell, and run from Γ up to the wave that doubles the primitive cell. A point with * is interpolated, which is least sure for the lowest branches, and can make a real mode imaginary. At ζ = 0 the longitudinal modes have their shift for that direction."], "caution": "Some of these results are doubtful; see the notes after them.", "values": {"has_imaginary_modes": false, "highest_frequency_cm-1": 589, "optical_frequencies_at_gamma_cm-1": [77, 77, 80, 100, 100, 114, 114, 127, 136, 136, 148, 157, 157, 188, 188, 191, 235, 235, 261, 261, 261, 277, 281, 289, 306, 306, 313, 313, 414, 423, 493, 493, 495, 495, 571, 575], "highest_longitudinal_frequency_at_gamma_cm-1": 589, "frequencies_at_zone_boundary_cm-1": {"A": [32, 32, 49, 78, 78, 80, 84, 84, 118, 118, 125, 133, 133, 154, 159, 159, 189, 189, 193, 234, 234, 260, 264, 264, 276, 277, 289, 306, 306, 313, 313, 415, 425, 492, 492, 495, 495, 573, 583], "M": [36, 40, 50, 69, 75, 76, 95, 100, 107, 108, 114, 126, 128, 154, 172, 176, 178, 178, 194, 239, 245, 251, 263, 276, 277, 277, 282, 302, 308, 312, 313, 415, 418, 492, 494, 494, 498, 572, 573], "L": [38, 40, 57, 66, 67, 78, 97, 99, 101, 110, 115, 125, 126, 160, 173, 179, 179, 183, 192, 240, 246, 250, 264, 275, 276, 277, 283, 302, 306, 312, 313, 416, 420, 492, 494, 494, 497, 572, 574]}, "dispersion_cm-1": {"(ζ, 0, 0)": {"ζ = 0": [0, 0, 0, 77, 78, 80, 100, 100, 114, 114, 127, 136, 137, 148, 157, 157, 188, 191, 191, 235, 235, 261, 261, 261, 277, 281, 289, 306, 306, 313, 313, 414, 423, 493, 493, 495, 495, 571, 575], "ζ = 1/4*": [22, 23, 38, 73, 73, 78, 102, 104, 108, 109, 123, 128, 131, 153, 164, 164, 184, 187, 192, 237, 239, 256, 262, 269, 277, 279, 287, 304, 307, 313, 313, 414, 421, 493, 493, 495, 496, 571, 574], "ζ = 1/2": [36, 40, 50, 69, 75, 76, 95, 100, 107, 108, 114, 126, 128, 154, 172, 176, 178, 178, 194, 239, 245, 251, 263, 276, 277, 277, 282, 302, 308, 312, 313, 415, 418, 492, 494, 494, 498, 572, 573]}, "(ζ, ζ, 0)": {"ζ = 0": [0, 0, 0, 77, 78, 80, 100, 100, 114, 114, 127, 136, 137, 148, 157, 157, 188, 191, 191, 235, 235, 261, 261, 261, 277, 281, 289, 306, 306, 313, 313, 414, 423, 493, 493, 495, 495, 571, 575], "ζ = 1/3*": [44, 44, 45, 70, 70, 81, 85, 106, 106, 109, 119, 119, 127, 164, 164, 168, 184, 184, 190, 240, 248, 248, 263, 276, 276, 280, 280, 301, 310, 310, 314, 416, 416, 493, 493, 493, 498, 573, 573], "ζ = 1/2": [36, 40, 50, 69, 75, 76, 95, 100, 107, 108, 114, 126, 128, 154, 172, 176, 178, 178, 194, 239, 245, 251, 263, 276, 277, 277, 282, 302, 308, 312, 313, 415, 418, 492, 494, 494, 498, 572, 573]}, "(0, 0, ζ)": {"ζ = 0": [0, 0, 0, 77, 77, 80, 100, 100, 114, 114, 127, 136, 136, 148, 157, 157, 188, 188, 192, 235, 235, 261, 261, 261, 277, 281, 289, 306, 306, 313, 313, 414, 423, 493, 493, 495, 495, 571, 589], "ζ = 1/4*": [22, 22, 30, 76, 76, 80, 95, 95, 116, 116, 125, 134, 134, 155, 159, 159, 188, 188, 190, 235, 235, 260, 262, 262, 276, 280, 289, 306, 306, 313, 313, 414, 425, 493, 493, 495, 495, 572, 586], "ζ = 1/2": [32, 32, 49, 78, 78, 80, 84, 84, 118, 118, 125, 133, 133, 154, 159, 159, 189, 189, 193, 234, 234, 260, 264, 264, 276, 277, 289, 306, 306, 313, 313, 415, 425, 492, 492, 495, 495, 573, 583]}}, "density_of_states": {"bin_width_cm-1": 40, "percent_of_modes": [4, 11, 12, 8, 13, 3, 15, 13, 0, 0, 5, 0, 10, 0, 5]}, "mean_frequency_cm-1": 243, "mean_frequency_by_element_cm-1": {"Pd": 135, "V": 320, "S": 264}, "debye_temperature_of_the_mean_frequency_K": 466, "widest_gap_cm-1": 99, "branch_groups": [{"branches": 3, "range_cm-1": [0, 57], "kinetic_energy_percent": {"Pd": 42, "S": 42, "V": 16}}, {"branches": 10, "range_cm-1": [65, 137], "kinetic_energy_percent": {"Pd": 49, "S": 46}}, {"branches": 6, "range_cm-1": [148, 194], "kinetic_energy_percent": {"S": 47, "V": 33, "Pd": 19}}, {"branches": 8, "range_cm-1": [234, 289], "kinetic_energy_percent": {"S": 82, "Pd": 16}}, {"branches": 4, "range_cm-1": [301, 315], "kinetic_energy_percent": {"S": 90}}, {"branches": 2, "range_cm-1": [414, 425], "kinetic_energy_percent": {"S": 98}}, {"branches": 4, "range_cm-1": [492, 498], "kinetic_energy_percent": {"S": 54, "V": 45}}, {"branches": 2, "range_cm-1": [571, 589], "kinetic_energy_percent": {"S": 52, "V": 48}}], "zero_point_energy_meV_per_atom": 45.2, "vibrational_free_energy_meV_per_atom": {"50 K": 45, "100 K": 41, "200 K": 25, "298 K": 0, "600 K": -118, "1000 K": -332}, "vibrational_entropy_J_per_K_mol_atoms": {"50 K": 3.7, "100 K": 9.8, "200 K": 20.7, "298 K": 28.8, "600 K": 44.9, "1000 K": 57.4}, "isochoric_heat_capacity_J_per_K_mol_atoms": {"50 K": 5.9, "100 K": 12.1, "200 K": 18.9, "298 K": 21.7, "600 K": 24.0, "1000 K": 24.6}, "isochoric_specific_heat_at_298_K_J_per_g_K": 0.415, "mean_on_site_force_constant_N_per_m": {"Pd": 159, "V": 420, "S": 169}, "rms_displacement_along_one_axis_at_298_K_Å": {"Pd": 0.124, "V": 0.122, "S": 0.137}, "rms_displacement_along_one_axis_at_0_K_Å": {"Pd": 0.042, "V": 0.045, "S": 0.057}, "rms_displacement_by_axis_at_298_K_Å": {"Pd": {"c": 0.139, "perpendicular to c": 0.115}, "V": {"c": 0.123, "perpendicular to c": 0.121}, "S": {"c": 0.142, "perpendicular to c": 0.135}}}, "structure": {"cell": {"a": 7.235, "c": 6.352}, "sites": [["Pd", "3e", 0.5, 0, 0], ["V", "2d", "1/3", "2/3", 0.3119], ["S", "2d", "1/3", "2/3", 0.6331], ["S", "6i", 0.1716, 0.8284, 0.1852]], "relaxed_in": "r²SCAN+rVV10", "starting_structure": "a calculated one from the Open Quantum Materials Database"}, "ground_state": {"method": "r²SCAN+rVV10", "program": "dft", "energy_above_hull_meV_per_atom": 53, "magnetic_order": "none"}, "notes_on_the_results": {"notes": ["The zone's boundary is listed only where a wave doubles the cell. The softest mode there has 64% of its kinetic energy on Pd and 27% on S, and moves the atoms mostly perpendicular to c. Pd moves furthest.", "The displacements are rough, since they rest on long waves that slide layers, chains or molecules past one another.", "The remaining notes are on the crystal's structure and ground state.", "At its size, the gap in r²SCAN+rVV10 is typically 20 to 40% too narrow, by our tests, and can be under half the real one."]}, "run_times": {"this_property": ["r²SCAN+rVV10 single point (13 atoms, 144 k-points): 16 s on 4 vCPUs (AMD EPYC).", "r²SCAN+rVV10 single point, 42 runs: from 10 s (13 atoms, 144 k-points) to 40 s (26 atoms, 72 k-points) on 16 vCPUs (AMD EPYC), summing to 19 min.", "r²SCAN DFPT permittivity and Born charges with their ground state (13 atoms, 5×5×5 k-mesh, further k-points of its own for the field's response): 22 s on 16 vCPUs (AMD EPYC).", "phonopy, phonon spectrum and thermal properties from given force constants (13 atoms): 3 s on 4 vCPUs (AMD EPYC).", "phonopy, phonon density of states from given force constants (13 atoms): 2 s on 4 vCPUs (AMD EPYC).", "phonopy, phonon dispersion from given force constants (13 atoms): 2 s on 4 vCPUs (AMD EPYC).", "Together these used 5.3 vCPU-hours."]}}